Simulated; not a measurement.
{"formula": "C14H16N2O6Zn", "space_group": "P2_1/c", "property": "band gap", "method": {"name": "HSE06, without phonons or spin–orbit coupling, but for the values that name the coupling", "program": "dft", "known_error": "In our tests on crystals other than halides to which it gave 4 to 6 eV, HSE06 missed 14 measured band gaps by 0.4 eV on average, nearly always too narrow, and 28 edges of absorption by as much, either way."}, "notes": ["Coordinates of k are in the reciprocal axes of the conventional cell."], "structure": {"cell": {"a": 9.093, "b": 8.438, "c": 11.065, "beta": 125}, "sites": [["N", "4e", 0.2578, 0.0678, 0.0546], ["H", "4e", 0.0181, 0.1543, 0.1997], ["H", "4e", 0.0918, -0.0132, 0.2865], ["H", "4e", 0.1475, 0.1762, 0.854], ["H", "4e", 0.1727, 0.0424, 0.6396], ["H", "4e", 0.2796, 0.7056, 0.3432], ["H", "4e", 0.2992, 0.0432, 0.5646], ["H", "4e", 0.389, 0.535, 0.76], ["H", "4e", 0.4395, 0.227, 0.4117], ["Zn", "2a", 0, 0, 0], ["C", "4e", 0.1449, 0.6684, 0.024], ["C", "4e", 0.2599, 0.5299, 0.1229], ["C", "4e", 0.2717, 0.1518, 0.9594], ["C", "4e", 0.4093, 0.6669, 0.3714], ["C", "4e", 0.4077, 0.0331, 0.1866], ["C", "4e", 0.4219, 0.5789, 0.2708], ["C", "4e", 0.4356, 0.2047, -0.0073], ["O", "4e", 0.0932, 0.0612, 0.2186], ["O", "4e", 0.0987, 0.6689, 0.8923], ["O", "4e", 0.1008, 0.7287, 0.5797]], "relaxed_in": "r²SCAN+rVV10", "starting_structure": "a measured one from the Crystallography Open Database"}, "values": {"band_gap_eV": 4.85, "gap_type": "direct", "valence_top_at": "Γ", "conduction_bottom_at": "Γ", "least_direct_gap_eV": 4.85, "band_gap_with_spin_orbit_eV": 4.85}, "ground_state": {"method": "r²SCAN+rVV10", "program": "dft", "energy_above_hull_meV_per_atom": 144, "band_gap_eV": 3.59, "magnetic_order": "none"}, "notes_on_the_results": {"notes": ["The conduction bands are as low at a point near k = (0.08, 0, 0.3), to within 0.01 eV.", "Spin–orbit coupling doesn't change the gap in r²SCAN on this structure, and so is taken not to change HSE06's.", "The remaining notes are on the crystal's structure and ground state.", "Its volume ends 5% smaller than in the measured structure from which it began. The calculation leaves out thermal and zero-point expansion."]}, "run_times": {"this_property": ["HSE06 single point with band energies (78 atoms, 8 k-points, bands at 5 k-points): 39 s on 16 vCPUs (AMD EPYC).", "r²SCAN single point, 2 runs (78 atoms): 12 s (18 k-points) and 23 s (60 k-points) on 16 vCPUs (AMD EPYC).", "r²SCAN single point with band energies, 2 runs (78 atoms, 18 k-points): 9 s (bands at 6 k-points) and 27 s (bands at 46 k-points) on 16 vCPUs (AMD EPYC).", "r²SCAN+SOC single point with band energies (78 atoms, 18 k-points, with a search for the band edges over many further k-points): 33 s on 16 vCPUs (AMD EPYC).", "Together these used 38 vCPU-minutes.", "Of these, the runs added for a study of the band edges with spin–orbit coupling (methods run: r²SCAN, r²SCAN+SOC) used 28 vCPU-minutes.", "A calculation may also rest on runs that weren't added for it."]}}